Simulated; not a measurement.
{"formula": "BaMg(CO3)2", "space_group": "R-3c", "property": "Bader charges", "method": {"name": "r²SCAN, with Bader's analysis of the density", "program": "our DFT code", "known_error": "In our tests on over 100 crystals, our DFT code's and VASP's mean charges of an element differed by 0.01 e in the median, and by about 0.3 e at most, in perchlorates, where our DFT code's match a calculation with all the electrons."}, "notes": ["A Bader charge is not an oxidation state: in a salt it's usually smaller, and in an alloy it also counts how the atoms share the space.", "Our own script averages the atoms' charges, and gives any maximum of the density on a bond between two like atoms of a non-metal or metalloid to those atoms.", "The remaining notes are on the crystal's structure and ground state.", "The gap in r²SCAN is typically 20 to 30% too narrow, by our tests."], "values": {"mean_charges_e": {"Ba": 1.69, "Mg": 1.79, "C": 2.37, "O": -1.37}, "mean_basin_volumes_Å3": {"Ba": 23.9, "Mg": 4.6, "C": 3.3, "O": 14.5}}, "structure": {"cell": {"a": 5.025, "c": 33.489}, "sites": [["Ba", "6a", 0, 0, 0.25], ["Mg", "6b", 0, 0, 0], ["C", "12c", 0, 0, 0.1306], ["O", "36f", 0.0418, 0.4821, 0.2962]], "relaxed_in": "r²SCAN", "starting_structure": "a calculated one from the Materials Project"}, "ground_state": {"method": "r²SCAN", "program": "our DFT code", "energy_above_hull_meV_per_atom": 1, "magnetic_order": "none"}, "notes_on_the_results": {"notes": ["The remaining notes are on the crystal's structure and ground state.", "The crystal's relaxation began in space group C2/c with 20 atoms in the primitive cell, and ended within 0.03 Å of the higher symmetry of space group R-3c."]}, "run_times": {"this_property": ["Our DFT code, r²SCAN single point with Bader charges (20 atoms, 180 k-points): 10 s on 16 vCPUs (AMD EPYC)."]}}